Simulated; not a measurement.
{"formula": "Bi6SnSe10", "space_group": "R-3m", "property": "lattice thermal conductivity", "of": {"temperature_K": 600}, "method": {"name": "the phonons' Boltzmann equation with three-phonon, four-phonon and isotope scattering, and wave-like tunnelling between branches, on forces from r²SCAN+rVV10", "program": "The DFT code, phono3py 4.13 and FourPhonon 1.3, with our own scripts for the force constants", "known_error": "In our tests near 300 K, some in PBEsol, crystals that were too anharmonic for this method or had imaginary modes came out at 0.3 to 4 times the measured value."}, "notes": ["The crystal is taken as perfectly ordered, and any mixing of its elements on one kind of site, as in a solid solution, would usually lower the conductivity, and greatly if their masses differ widely.", "An element's sites are numbered in the order in which the structure lists them.", "Wavevectors q are in the reciprocal axes of the conventional cell.", "The vibrations are calculated without spin–orbit coupling, which can shift them with such heavy atoms.", "The remaining notes are on the crystal's structure and ground state.", "Without spin–orbit coupling, the gap in r²SCAN+rVV10 of a compound of Pb, Bi or Po can be far wider than the real one, as it is in PbTe and Bi₂Te₃.", "With spin–orbit coupling a gap in r²SCAN+rVV10 is usually too narrow, so it needn't be nearer the real one than the gap without."], "caution": "Some of these results are doubtful; see the notes after them.", "structure": {"cell": {"a": 4.154, "c": 98.286}, "sites": [["Bi", "6c", 0, 0, 0.2359], ["Bi", "6c", 0, 0, 0.2956], ["Bi", "6c", 0, 0, 0.4701], ["Sn", "3a", 0, 0, 0], ["Se", "6c", 0, 0, 0.0534], ["Se", "6c", 0, 0, 0.1171], ["Se", "6c", 0, 0, 0.1808], ["Se", "6c", 0, 0, 0.3512], ["Se", "6c", 0, 0, 0.415]], "relaxed_in": "r²SCAN+rVV10", "starting_structure": "a guess, made by putting other elements into another crystal's structure, and relaxing or resizing it with learned potentials"}, "values": {"conductivity_W_per_m_K": null}, "ground_state": {"method": "r²SCAN+rVV10", "program": "dft", "energy_above_hull_meV_per_atom": 4, "magnetic_order": "none"}, "notes_on_the_results": {"notes": ["The conductivity isn't settled, since at 600 K the calculated widths of its phonons are on average 10.8% of their frequencies, and we trust this perturbation theory only up to 8%. The fitted force constants give no imaginary phonon.", "Much of the heat would pass by tunnelling between modes, which this method overestimates in a crystal of weakly bound layers, chains or molecules. The solution itself came to 0.82 W/(m K), as a mean over directions. That and the figures below may be far off, and count as no values. In our tests, crystals that were too anharmonic mostly came out at 0.4 to 0.9 times their measured conductivities, but CuI at 4 times. The force constants were fitted to the forces in 82 randomly displaced supercells, with Born charges found by perturbation theory with r²SCAN.", "By direction, the solution came to 0.99 W/(m K) in the plane of a and b, and 0.48 along c. The lowest isn't settled, since much of it is tunnelling between modes, which this method overestimates across weakly bound layers or chains.", "The heat capacity is 1.43 MJ/(m³ K). In displacements as large as classical thermal motion's, the cubic forces are 29% of the harmonic ones. The strongest bonds set that figure, which says little of a loosely held atom. Over all the modes, most of which carry little heat, the phonons' widths are on average 10.8% of their frequencies. Four-phonon collisions make 14% of the scattering of those that carry the heat.", "Half of the heat is carried by phonons below 26 cm⁻¹, and nine tenths below 95, in a spectrum that reaches 181. Half is carried by free paths of over 9.1 nm, in modes that hold 1.6% of the heat capacity. Half is carried by phonons that are faster than 1.5 km/s, and half by those that live longer than 5.8 ps. These medians follow whichever modes still carry the heat, so more scattering can raise them.", "By frequency, in steps of 20 cm⁻¹ from zero, the shares of the heat are 22, 50, 12, 4, 3, 4 and 1%, with 4% above 140. By branch, counted from the lowest at each wavevector, the first 6 carry 14, 11, 16, 8, 6 and 6%, and the other 45 together 39%.", "These are the 8 modes with the largest shares of the heat on this mesh of 441 wavevectors, each with its number of equivalent wavevectors, its frequency, speed and lifetime, and their joint share: branch 3 at q = (0, 0, 1/3), ×2, 3 cm⁻¹, 2.3 km/s, 1,200 ps, 5.0%; branch 1 at q = (0, 1/7, 1), ×6, 20 cm⁻¹, 1.8 km/s, 9.9 ps, 1.6%; branch 2 at q = (0, 1/7, 1/3), ×6, 21 cm⁻¹, 1.9 km/s, 8.0 ps, 1.6%; branch 2 at q = (1/7, 0, 0), ×6, 22 cm⁻¹, 1.8 km/s, 7.6 ps, 1.5%; branch 1 at q = (0, 1/7, 4/3), ×6, 20 cm⁻¹, 1.7 km/s, 11 ps, 1.5%; branch 1 at q = (0, 1/7, 2/3), ×6, 21 cm⁻¹, 1.4 km/s, 12 ps, 1.4%; branch 3 at q = (0, 0, 2/3), ×2, 5 cm⁻¹, 2.2 km/s, 300 ps, 1.3%; branch 3 at q = (1/7, 0, 1/3), ×6, 23 cm⁻¹, 1.8 km/s, 6.9 ps, 1.3%. The modes nearest Γ also stand for the longer waves that the mesh misses, so their shares, and those of the lowest frequencies, depend on the mesh.", "It would be 12% higher without four-phonon scattering, the same with one isotope of each element, and the same by relaxation times, which treat every collision as resisting the flow. Tunnelling between modes gives 36% of it, or 0.30 W/(m K), which is left out of the shares of the heat above. Our own correction for the longest sound waves, which phono3py's mesh samples poorly, has taken 31% off the conductivity. In grains of 100 nm, whose walls scatter every phonon, it is 0.74 W/(m K), or 90% as much. That includes 0.27 W/(m K) of tunnelling, which was calculated again with the walls' scattering added to the modes' widths. Of the heat in those grains, tunnelling aside, half is carried below 31 cm⁻¹ and nine tenths below 100, and the lowest three branches carry 40%. Tunnelling isn't calculated again for the mean values without four-phonon scattering and with one isotope of each element, but is held at 0.30 W/(m K).", "By the fitted force constants, the lowest optical mode at Γ is 13 cm⁻¹, moving the atoms mostly perpendicular to c, with 60% of its kinetic energy on Bi (32% on Bi2 and 16% on Bi3), 30% on Se and 10% on Sn; and the lowest mode of the waves that double the cell, at q = (0, 0, 3/2), is 8 cm⁻¹, moving the atoms mostly perpendicular to c, with 54% of its kinetic energy on Bi (37% on Bi2), 35% on Se (13% on Se1 and 13% on Se4) and 11% on Sn. Under 40 cm⁻¹ the fit can be off by tens of cm⁻¹, and can hide a weak instability. A mode can be low because its atoms are heavy, so these shares needn't show which atom is held most loosely.", "At 600 K its phonons are strongly damped. Heat then also shifts their frequencies, which is left out, and can change the value by a third or more.", "A separate calculation of its harmonic spectrum, by frozen waves, found no imaginary mode at its own wavevectors."]}, "run_times": {"this_property": ["Drawing of randomly displaced supercells: 2 s on 4 vCPUs (AMD EPYC).", "r²SCAN+rVV10 single point, 86 runs: from 21 s (51 atoms, 8 k-points) to 96 s (85 atoms, 12 k-points) on 16 vCPUs, summing to 56 min.", "r²SCAN DFPT permittivity and Born charges with their ground state (17 atoms, 100 k-points, further k-points of its own for the field's response): 3.9 min on 16 vCPUs (Intel Xeon).", "phono3py and FourPhonon, phonon Boltzmann transport with three-phonon scattering and randomly sampled four-phonon processes, after a fit of force constants to given forces (17 atoms, 441 three-phonon q-points): 5.5 min on 16 vCPUs (Intel Xeon).", "Together these used 17 vCPU-hours."]}}